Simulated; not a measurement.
{"formula": "NaUO2(BO3)", "space_group": "Pbcm", "property": "Bader charges", "method": {"name": "r²SCAN, with Bader's analysis of the density", "program": "our DFT code", "known_error": "In our tests on over 100 crystals, our DFT code's and VASP's mean charges of an element differed by 0.01 e in the median, and by about 0.3 e at most, in perchlorates, where our DFT code's match a calculation with all the electrons."}, "notes": ["Sites are numbered by element in the order of the structure's list, and are given only where an element's atoms differ by 0.05 e or more.", "A Bader charge is not an oxidation state: in a salt it's usually smaller, and in an alloy it also counts how the atoms share the space.", "Our own script averages the atoms' charges, and gives any maximum of the density on a bond between two like atoms of a non-metal or metalloid to those atoms.", "The values leave out spin–orbit coupling.", "The remaining notes are on the crystal's structure and ground state.", "Where empty 5f levels set the gap, that in r²SCAN can be far narrower than a hybrid functional's, and we haven't tested it against measurement.", "With spin–orbit coupling a gap in r²SCAN is usually too narrow, so it needn't be nearer the real one than the gap without."], "values": {"mean_charges_e": {"Na": 0.91, "U": 3.08, "B": 2.42, "O": -1.28}, "charges_of_unlike_sites_e": {"O1": -0.98, "O2": -1.5, "O3": -1.03, "O4": -1.46}, "mean_basin_volumes_Å3": {"Na": 9.3, "U": 14.2, "B": 1.5, "O": 16.3}}, "structure": {"cell": {"a": 5.819, "b": 10.651, "c": 6.869}, "sites": [["Na", "4c", 0.1064, 0.25, 0], ["U", "4d", 0.4, 0.5662, 0.25], ["B", "4d", 0.2964, 0.8513, 0.25], ["O", "4d", 0.16, 0.4576, 0.25], ["O", "4d", 0.1773, 0.741, 0.25], ["O", "4d", 0.3525, 0.1724, 0.25], ["O", "8e", 0.3666, 0.5887, 0.5826]], "relaxed_in": "r²SCAN", "starting_structure": "a measured one from the Crystallography Open Database"}, "ground_state": {"method": "r²SCAN", "program": "our DFT code", "energy_above_hull_meV_per_atom": 0, "magnetic_order": "none"}, "run_times": {"this_property": ["Our DFT code, r²SCAN single point with Bader charges (32 atoms, 96 k-points): 37 s on 16 vCPUs (AMD EPYC)."]}}